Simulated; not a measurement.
{"formula": "Ni3Mo2O8(SeO3)", "space_group": "P-1", "property": "electric field gradients and quadrupole couplings", "method": {"name": "r²SCAN+U (U = 2.4 eV on Ni and 2.7 eV on Mo)", "program": "our DFT code", "known_error": "In our tests on 74 crystals, none a known magnet or with a U, 83 quadrupole couplings lay typically 10% from the measured ones, but small ones can be far off, and in four salts with nearly degenerate d orbitals Fe's Mössbauer splittings were mostly 1.6 to 3 times too large."}, "notes": ["The gradients are for atoms at rest. Vzz is the tensor's principal value of largest size. A coupling is the size of eQVzz/h, for the isotope's tabulated quadrupole moment Q (Stone, IAEA, INDC(NDS)-0833, 2021). A site's number counts its element's sites in the structure's order.", "The gradients are those of the magnetic state, whose order, uneven filling of the orbitals or slight distortion can give a site a gradient or an asymmetry that the structure's symmetry forbids. Where it makes a site's atoms differ, the largest is given. An NQR line leaves out the hyperfine field of that order, which would split it.", "The remaining notes are on the crystal's structure and ground state.", "In our tests on oxides of divalent Mn or Ni, the gap in r²SCAN with a U was mostly too narrow, by up to 1.8 eV.", "r²SCAN+U can choose the wrong magnetic order, or give one to a crystal that really has none."], "caution": "Some of these results are doubtful; see the notes after them.", "structure": {"cell": {"a": 6.47, "b": 6.474, "c": 9.998, "alpha": 74.05, "beta": 86.36, "gamma": 84.83}, "sites": [["Ni", "2i", 0.037, 0.3052, 0.1268], ["Ni", "2i", 0.2281, 0.6858, 0.6135], ["Ni", "2i", 0.3317, 0.322, 0.8699], ["Mo", "2i", 0.1126, 0.711, 0.2331], ["Mo", "2i", 0.2146, 0.2842, 0.4993], ["Se", "2i", 0.4679, 0.8559, 0.8196], ["O", "2i", 0.0108, 0.3621, 0.9124], ["O", "2i", 0.066, 0.9871, 0.1908], ["O", "2i", 0.086, 0.3432, 0.3248], ["O", "2i", 0.1248, 0.6506, 0.4343], ["O", "2i", 0.203, 0.0079, 0.557], ["O", "2i", 0.2177, 0.3515, 0.6736], ["O", "2i", 0.2837, 0.6668, 0.816], ["O", "2i", 0.3317, 0.9944, 0.9163], ["O", "2i", 0.3543, 0.3084, 0.0713], ["O", "2i", 0.3736, 0.6702, 0.1951], ["O", "2i", 0.4706, 0.3191, 0.4436]], "relaxed_in": "r²SCAN+U (U = 2.4 eV on Ni and 2.7 eV on Mo)", "starting_structure": "a measured one from the Crystallography Open Database"}, "values": {"sites": {"Ni1": {"Vzz_1e21_V_per_m2": -2.54, "asymmetry": 0.79, "isotope": "61Ni", "quadrupole_coupling_size_MHz": 9.94, "highest_NQR_line_MHz": 5.47}, "Ni2": {"Vzz_1e21_V_per_m2": -1.03, "asymmetry": 0.15, "isotope": "61Ni", "quadrupole_coupling_size_MHz": 4.02, "highest_NQR_line_MHz": 2.02}, "Ni3": {"Vzz_1e21_V_per_m2": 0.59, "asymmetry": 0.66, "isotope": "61Ni", "quadrupole_coupling_size_MHz": 2.3, "highest_NQR_line_MHz": 1.23}, "Mo1": {"Vzz_1e21_V_per_m2": -7.21, "asymmetry": 0.77, "isotope": "95Mo", "quadrupole_coupling_size_MHz": 3.83, "highest_NQR_line_MHz": 1.05}, "Mo2": {"Vzz_1e21_V_per_m2": -7.92, "asymmetry": 0.58, "isotope": "95Mo", "quadrupole_coupling_size_MHz": 4.21, "highest_NQR_line_MHz": 1.2}, "Se": {"Vzz_1e21_V_per_m2": -35.7, "asymmetry": 0.25}, "O1": {"Vzz_1e21_V_per_m2": 4.07, "asymmetry": 0.74, "Vzz_axis": "at 16° to its shortest bond (to Mo)", "isotope": "17O", "quadrupole_coupling_size_MHz": 2.52, "highest_NQR_line_MHz": 0.696}, "O2": {"Vzz_1e21_V_per_m2": -2.47, "asymmetry": 0.65, "Vzz_axis": "at 84° to its shortest bond (to Mo)", "isotope": "17O", "quadrupole_coupling_size_MHz": 1.53, "highest_NQR_line_MHz": 0.428}, "O3": {"Vzz_1e21_V_per_m2": -4.28, "asymmetry": 0.99, "isotope": "17O", "quadrupole_coupling_size_MHz": 2.65, "highest_NQR_line_MHz": 0.703}, "O4": {"Vzz_1e21_V_per_m2": 4.72, "asymmetry": 0.92, "Vzz_axis": "towards a neighbouring Mo", "isotope": "17O", "quadrupole_coupling_size_MHz": 2.92, "highest_NQR_line_MHz": 0.782}, "O5": {"Vzz_1e21_V_per_m2": -2.5, "asymmetry": 0.56, "Vzz_axis": "at 82° to its shortest bond (to Mo)", "isotope": "17O", "quadrupole_coupling_size_MHz": 1.55, "highest_NQR_line_MHz": 0.44}, "O6": {"Vzz_1e21_V_per_m2": -4.25, "asymmetry": 0.95, "Vzz_axis": "at 78° to its shortest bond (to Mo)", "isotope": "17O", "quadrupole_coupling_size_MHz": 2.63, "highest_NQR_line_MHz": 0.702}, "O7": {"Vzz_1e21_V_per_m2": 12.5, "asymmetry": 0.02, "Vzz_axis": "towards a neighbouring Se", "isotope": "17O", "quadrupole_coupling_size_MHz": 7.72, "highest_NQR_line_MHz": 2.32}, "O8": {"Vzz_1e21_V_per_m2": 14.6, "asymmetry": 0.26, "Vzz_axis": "towards a neighbouring Se", "isotope": "17O", "quadrupole_coupling_size_MHz": 9.02, "highest_NQR_line_MHz": 2.67}, "O9": {"Vzz_1e21_V_per_m2": 13.8, "asymmetry": 0.36, "Vzz_axis": "towards a neighbouring Se", "isotope": "17O", "quadrupole_coupling_size_MHz": 8.54, "highest_NQR_line_MHz": 2.5}, "O10": {"Vzz_1e21_V_per_m2": -2.59, "asymmetry": 0.54, "Vzz_axis": "at 78° to its shortest bond (to Mo)", "isotope": "17O", "quadrupole_coupling_size_MHz": 1.6, "highest_NQR_line_MHz": 0.457}, "O11": {"Vzz_1e21_V_per_m2": -2.52, "asymmetry": 0.51, "Vzz_axis": "at 80° to its shortest bond (to Mo)", "isotope": "17O", "quadrupole_coupling_size_MHz": 1.56, "highest_NQR_line_MHz": 0.448}}}, "ground_state": {"method": "r²SCAN+U", "program": "our DFT code", "energy_above_hull_meV_per_atom": 0, "magnetic_order": "ferromagnetic", "kind_of_order_is_decided_in_this_method": false}, "notes_on_the_results": {"notes": ["By Löwdin's projections, O7's p orbital along the axis of Vzz holds 1.45 electrons, and the two across it 1.81 each on average; O8's p orbital along the axis of Vzz holds 1.40 electrons, and the two across it 1.79 each on average; O9's p orbital along the axis of Vzz holds 1.43 electrons, and the two across it 1.81 each on average. These counts move charge from anions to cations, so they compare only between sites with like neighbours, and to about 0.03 electron. In our tests such counts followed large changes of a gradient, but not always those of about 10%.", "The gradient at Ni1, Ni2 and Ni3 is less sure than the known error says. In our repeats of gradients over 0.3 × 10²¹ V/m² that passed our other checks, our DFT code's and VASP's sizes differed by over a quarter at 17 of 48 sites of Ni and 12 of 44 of Ir, against 4% of all others.", "Where the asymmetry is near 1, Vzz's sign and axis say little.", "The remaining notes are on the crystal's structure and ground state.", "The magnetic order is undecided, since the lowest states are too close to rank with confidence.", "The gap depends on the order: in r²SCAN+U and on the same k-points, another state, with opposed spins and no net moment, has a gap that is 0.14 eV wider."]}, "run_times": {"this_property": ["Our DFT code, r²SCAN+U single point with electric field gradients (34 atoms, 108 k-points, spin-polarised): 2.0 min on 16 vCPUs (AMD EPYC).", "Our DFT code, r²SCAN+U single point (34 atoms, 108 k-points, spin-polarised): 1.8 min on 16 vCPUs (AMD EPYC).", "Together these used 61 vCPU-minutes."]}}